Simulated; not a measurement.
{"formula": "Y3In3PaSe8", "space_group": "R-3m", "property": "magnetic ground state among collinear orders", "method": {"name": "r²SCAN+rVV10", "program": "dft", "known_error": "On compounds of Ce, Yb and the actinides in our tests, it told rightly whether a magnet has a net moment or is an antiferromagnet in 29 of 41, and gave moments to 30 of 43 that have no magnetic order. Its competing phases and elements may have used any of our builds. Put on one zero, their energies agreed within 0.13 meV per atom in nine of ten, but about one magnetic run in fifty ended in another state."}, "notes": ["The moments are spins alone, and a site's is that within a sphere whose radius is about 0.4 of its atom's shortest bond.", "The values with spin–orbit coupling rest on a further run, with no atom moved and the spins started along c. All the others leave it out.", "Few compounds of Pa have been made, so a missing competing phase is likelier than usual.", "A partly filled 5f shell has several states in r²SCAN, and a calculation can end in one that is up to 0.1 eV per atom above the lowest, with another gap and another ranking of the magnetic orders.", "The moments on protactinium are the spins alone, without the orbital moment, which opposes the spin and is usually as large or larger. The real moments on protactinium, and their order, may be quite different, or they may vanish.", "r²SCAN puts the filled 5f levels of protactinium too high and the empty ones too low, so the real gap may be much wider than r²SCAN's.", "With spin–orbit coupling a gap in r²SCAN+rVV10 is usually too narrow, so it needn't be nearer the real one than the gap without."], "caution": "Some of these results are doubtful; see the notes after them.", "values": {"magnetic_order": "antiferromagnetic", "kind_of_order_is_decided_in_this_method": false, "net_moment_μB_per_formula_unit": 0.0, "site_moments_μB": {"Pa": [0.96, -0.96]}, "with_spin_orbit": {"sizes_of_spin_moments_μB": {"Pa": 0.87}}, "without_it_on_the_same_k_points": {"sizes_of_spin_moments_μB": {"Pa": 0.96}}, "list_of_orders": [{"order": "the ground state's order (spins opposed in 2/3 of the Pa–Pa pairs at 8.24 Å and 1/3 at 9.01 Å)", "energy_meV_per_magnetic_atom": -0.5}, {"order": "spins opposed in 2/3 of the Pa–Pa pairs at 8.24 Å and 2/3 at 9.01 Å", "energy_meV_per_magnetic_atom": -0.4}, {"order": "parallel spins", "energy_meV_per_magnetic_atom": 0}, {"order": "spins opposed in none of the Pa–Pa pairs at 8.24 Å and all at 9.01 Å", "energy_meV_per_magnetic_atom": 0.0}]}, "structure": {"cell": {"a": 8.239, "c": 22.971}, "sites": [["Y", "9d", 0.5, 0, 0.5], ["In", "9e", 0.5, 0, 0], ["Pa", "3b", 0, 0, 0.5], ["Se", "6c", 0, 0, 0.2362], ["Se", "18h", 0.1664, 0.8336, 0.57]], "relaxed_in": "r²SCAN+rVV10", "starting_structure": "a calculated one from the Alexandria database"}, "ground_state": {"method": "r²SCAN+rVV10", "program": "dft", "energy_above_hull_meV_per_atom": 48}, "notes_on_the_results": {"notes": ["By their coarse meshes of k-points, the list's energies can be several meV off.", "The magnetic order is undecided, since the lowest states are too close to rank with confidence. One of them has a net moment of 1.0 μB per formula unit, and the values are for another. Spins are opposed in 2/3 of the Pa–Pa pairs at 8.24 Å and in 1/3 at 9.01 Å. The spins form alternating (101) layers, 6.8 Å apart. With its spins parallel, the net moment is 1.00 μB per formula unit, which counts the spin outside the spheres too. The spins lie 8.2 Å or more apart and hardly couple, so they would be paramagnetic at all but the lowest temperatures.", "This is the lowest state found from five collinear starts. The list's distances and energies, per Pa, are from rougher runs with fewer k-points, on the structure relaxed from parallel spins. With the full k-points, and relaxed only where that promised a gain, this state lies 0.5 meV per Pa below parallel spins. Relaxing this order promised next to no gain, so its structure is the one to which the parallel start relaxed. The gap depends on the order: in r²SCAN+rVV10 and on the same k-points, another state, with a net moment of 1.0 μB per formula unit, has a gap that is 0.08 eV narrower. The list leaves out the state without moments, which lies at +479.", "The ground state's band edges weren't searched for again with spin–orbit coupling, so its gap with that may be too wide."]}}